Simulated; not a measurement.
{"formula": "TlCu2O2", "space_group": "Imma", "property": "orbital make-up of the electronic states", "method": {"name": "r²SCAN+U (U = 3 eV on Cu), with Löwdin's projections of the states", "program": "our DFT code", "known_error": "In our tests on eleven compounds of Cr to Ni, VASP's U, which acts on other orbitals than our DFT code's, gave the d states 1 to 9 points more of the valence edge, in one made the lowest empty state another band's, and moved the d states' centre up by up to 0.4 eV and the anion's p down by up to 0.6 in the five where those were compared, while another choice of orbitals often changes a share by 10 to 60% of itself."}, "notes": ["Our DFT code projects the states on free atoms' orbitals, made orthogonal by Löwdin's method, and our own script averages over energy, so counts and shares are approximate.", "A shell's centre is the mean energy of the middle 80% of its filled states, over all its element's atoms, and its marks are the means around their 10% and 90% points. Its count includes its share of the bonds, so a formally empty shell has one too.", "What a shell has below the lowest energy that is counted, as in the 2s bands of N, O and F, is left out, so its count can be short.", "Energies are from the valence-band top, and states are counted down to −12 eV, or −17 for Tl 6s. A shell may have gaps between its marks, so its centre is a mean and needn't be a level. Weight in a distant band can pull a mark far out, and the centre too.", "The U lowers the filled states of the shell that it acts on and raises the empty ones, so these figures depend on its size.", "The shares of the highest filled and the lowest empty state are means over any states that are degenerate with them. Those within 0.3 eV can differ, since a flatter band nearby can outweigh that state.", "The rest of the states lies in shells that aren't named, such as most elements' outer s, or in no orbital, as between the atoms. Most metals' empty p shells aren't projected on, so their neighbours' counts and shares take in part of that weight.", "These states are calculated without spin–orbit coupling, which would split Tl 6p.", "The remaining notes are on the crystal's structure and ground state.", "A non-collinear magnetic order, of which none was calculated, may be lower.", "In our tests on ten oxides and oxychlorides of divalent Cu, the gap in r²SCAN with a U missed measured ones by 0.4 eV on average, and was from 1.0 too narrow to 0.4 too wide.", "r²SCAN+U can choose the wrong magnetic order, or give one to a crystal that really has none.", "Where Cu is beyond divalent, the gap and the moments can be false: r²SCAN with a U gave both to LaCuO₃, whose films are paramagnetic metals (Wang et al., arXiv:2504.07369, 2025)."], "caution": "The crystal's structure or ground state is in some doubt; see the notes after the results.", "structure": {"cell": {"a": 5.5, "b": 6.05, "c": 9.057}, "sites": [["Tl", "4e", 0, 0.25, 0.6089], ["Cu", "4a", 0, 0, 0], ["Cu", "4c", 0.25, 0.25, 0.25], ["O", "8h", 0, 0.0319, 0.2021]], "relaxed_in": "r²SCAN+U (U = 3 eV on Cu)", "starting_structure": "a measured one from the Crystallography Open Database"}, "values": {"filled_shells": {"Tl 6s": {"electrons_per_atom": 1.7, "centre_eV": -4.35, "lower_mark_eV": -7.0, "upper_mark_eV": -0.9}, "Tl 6p": {"electrons_per_atom": 0.9, "centre_eV": -3.52, "lower_mark_eV": -6.5, "upper_mark_eV": -0.9}, "Cu 3d": {"electrons_per_atom": 9.4, "centre_eV": -3.35, "lower_mark_eV": -5.7, "upper_mark_eV": -1.5}, "O 2p": {"electrons_per_atom": 5.1, "centre_eV": -3.76, "lower_mark_eV": -6.4, "upper_mark_eV": -1.0}}, "shares_within_0.3_eV_of_the_valence_band_top_percent": {"O 2p": 49, "Cu 3d": 33, "Tl 6s": 9, "Tl 6p": 3, "the rest": 6}, "shares_within_0.3_eV_of_the_conduction_band_bottom_percent": {"Cu 3d": 54, "O 2p": 23, "Tl 6p": 14, "Tl 6s": 1, "the rest": 8}, "shares_of_the_highest_filled_state_percent": {"O 2p": 68, "Cu 3d": 30, "Tl 6p": 1, "the rest": 1}, "shares_of_the_lowest_empty_state_percent": {"Cu 3d": 53, "Tl 6p": 19, "O 2p": 19, "the rest": 10}}, "ground_state": {"method": "r²SCAN+U", "program": "our DFT code", "energy_above_hull_meV_per_atom": 0, "magnetic_order": "antiferromagnetic"}, "notes_on_the_results": {"notes": ["The remaining notes are on the crystal's structure and ground state.", "The electrons with a U may settle in several states, and this is the lowest that a search found in this cell."]}, "run_times": {"this_property": ["Our DFT code, r²SCAN+U single point with density of states (20 atoms, 6×6×6 k-mesh, 12×12×12 k-mesh for the density of states, spin-polarised): 3.9 min on 16 vCPUs (AMD EPYC)."]}}